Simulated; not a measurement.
{"material": "amorphous Ti₀.₇La₀.₃O₁.₅₉N₀.₁₈ on Si", "family": "amorphous insulators on silicon, germanium and other cubic channels", "design": {"channel": "Si", "host": "Ti", "guest": "La", "share": 0.3, "nitrogen": 0.1}, "what": "one periodic stack of amorphous Ti₀.₇La₀.₃O₁.₅₉N₀.₁₈ and Si(001), with two interfaces", "formula": "La12Ti28N8O78Si88", "method": "A stack is periodic, with two abrupt interfaces on Si(001), and has no native oxide, interlayer, hydrogen or fixed charge. The insulator has just enough extra anions to take the electrons of the faces' cut bonds. The insulator was melted and quenched between the faces by the learned potential PET-MAD, with every mass set to 25 u, under restraints that keep the channel whole, its back bonds free of anions, the anions apart and the film unpolarised. Then r²SCAN relaxed it for up to about eight steps at one k-point, with the channel's inner planes held, and lined up the two sides by the potentials at their atoms. The insulator's edges are medians over 6 cells of the glass alone, which PET-MAD quenched and r²SCAN relaxed. They are from PBE0 with 1/ε∞ of exact exchange, in one snapshot of PET-MAD's zero-point and 300 K vibrations. The channel's edges are HSE06's at r²SCAN's lattice, with the valence edge raised as spin–orbit coupling raises r²SCAN's. The code is our DFT code, but for the channel's lattice and spin–orbit shift and the glass's ε∞, which are VASP's.", "check_against_measurements": {"summary": "This method failed its check, against internal photoemission from one group on 12 channels and photoemission from seven groups on silicon. Between channels, a change in the insulator's conduction edge over the channel's valence edge was 0.68 eV off (root mean square), where 0.5 was allowed and predicting no change gives 0.70. A change of insulator was 0.69 eV off for electrons, against 0.64, and 0.87 for holes, against 0.92. Without silica, both were about twice as far off as predicting no change. Against internal photoemission, the conduction edges of insulators other than silica lay 0.5 eV too low on silicon, on average, and 0.5 eV too high on germanium. Barriers for holes were 0.7 eV too high on average, and Al₂O₃'s and HfO₂'s on silicon 0.9 to 2.3 eV too high. Nine of the alloy channels weren't compared, SiGe among them. The channel's gap, which the barrier for electrons subtracts, is unchecked, as are the density, the permittivity and the bonds.", "properties": {}}, "caveats": ["The potential feels no long-range field, and it sets where the ions near the interface end up, and so the interface's dipole. Melting eight pairs again in r²SCAN moved their mean barriers by up to 0.7 eV, and the standard errors leave that out.", "A stack has a gap if r²SCAN gives it over 0.3 eV at its one k-point. The others are averaged in, and the mean is unsound if they are the majority.", "By our own rule, a cell is partly crystallised if its cations' strongest Bragg peak is over half a perfect crystal's. Glassy ones have 0.15 to 0.4 of it, and some lie between.", "The hybrid's gaps of these glasses can miss those of real films by about 2 eV either way. Silica's is 9.9 eV against a measured 8.9 (Afanas'ev and Stesmans, 2000)."], "against_photoemission": "This very pair wasn't compared. In the check's TiO₂ on Si, the barrier for holes is 1.13 eV above one group's measured value. Nitrogen moves the valence edge, and this design may miss by another amount.", "this_stack": {"electron_barrier_ev": 0.338, "hole_barrier_ev": 2.781, "r2scan_gap_at_one_k_point_ev": 0.487}, "mean_of_all_stacks": {"electron_barrier_ev": 0.541, "hole_barrier_ev": 2.58, "percent_with_a_gap": 100.0}, "partly_crystallised": false, "strongest_bragg_peak_of_the_cations": 0.257, "mean_atom_of_the_channel_faces": {"bonds_to_insulator_anions": 2.0, "bonds_to_insulator_cations": 0.0, "bonds_along_the_face": 0.0, "share_with_under_four_bonds": 0.0}, "largest_force_left_ev_angstrom": 0.143, "quench_ps": 13.8, "structure_from_learned_potential": {"lattice_angstrom": [[10.88, 0.0, 0.0], [0.0, 10.88, 0.0], [0.0, 0.0, 29.756]], "sites_fractional": [["Si", 0.9728, 0.9895, 0.4566], ["Si", 0.2881, 0.2584, 0.4657], ["Si", 0.0204, 0.5419, 0.4683], ["Si", 0.2186, 0.7519, 0.4606], ["Si", 0.5264, 0.0229, 0.4575], ["Si", 0.7127, 0.2482, 0.4577], ["Si", 0.4801, 0.4792, 0.4601], ["Si", 0.785, 0.7649, 0.4525], ["Si", 0.1287, 0.3776, 0.424], ["Si", 0.3795, 0.1264, 0.412], ["Si", 0.1171, 0.882, 0.4096], ["Si", 0.3683, 0.6313, 0.4183], ["Si", 0.6119, 0.3783, 0.4082], ["Si", 0.8668, 0.1387, 0.4149], ["Si", 0.6311, 0.8756, 0.4127], ["Si", 0.8875, 0.6202, 0.4098], ["Si", 0.0045, 0.2571, 0.3708], ["Si", 0.2506, 0.0027, 0.3664], ["Si", 0.0015, 0.7511, 0.3638], ["Si", 0.2479, 0.4998, 0.3706], ["Si", 0.4975, 0.248, 0.3635], ["Si", 0.7526, 0.0047, 0.3666], ["Si", 0.4982, 0.7489, 0.3689], ["Si", 0.75, 0.5003, 0.3662], ["Si", 0.125, 0.125, 0.3199], ["Si", 0.375, 0.375, 0.3199], ["Si", 0.125, 0.625, 0.3199], ["Si", 0.375, 0.875, 0.3199], ["Si", 0.625, 0.125, 0.3199], ["Si", 0.875, 0.375, 0.3199], ["Si", 0.625, 0.625, 0.3199], ["Si", 0.875, 0.875, 0.3199], ["Si", 0.0, 0.0, 0.2742], ["Si", 0.25, 0.25, 0.2742], ["Si", 0.0, 0.5, 0.2742], ["Si", 0.25, 0.75, 0.2742], ["Si", 0.5, 0.0, 0.2742], ["Si", 0.75, 0.25, 0.2742], ["Si", 0.5, 0.5, 0.2742], ["Si", 0.75, 0.75, 0.2742], ["Si", 0.125, 0.375, 0.2285], ["Si", 0.375, 0.125, 0.2285], ["Si", 0.125, 0.875, 0.2285], ["Si", 0.375, 0.625, 0.2285], ["Si", 0.625, 0.375, 0.2285], ["Si", 0.875, 0.125, 0.2285], ["Si", 0.625, 0.875, 0.2285], ["Si", 0.875, 0.625, 0.2285], ["Si", 0.0, 0.25, 0.1828], ["Si", 0.25, 0.0, 0.1828], ["Si", 0.0, 0.75, 0.1828], ["Si", 0.25, 0.5, 0.1828], ["Si", 0.5, 0.25, 0.1828], ["Si", 0.75, 0.0, 0.1828], ["Si", 0.5, 0.75, 0.1828], ["Si", 0.75, 0.5, 0.1828], ["Si", 0.125, 0.125, 0.1371], ["Si", 0.375, 0.375, 0.1371], ["Si", 0.125, 0.625, 0.1371], ["Si", 0.375, 0.875, 0.1371], ["Si", 0.625, 0.125, 0.1371], ["Si", 0.875, 0.375, 0.1371], ["Si", 0.625, 0.625, 0.1371], ["Si", 0.875, 0.875, 0.1371], ["Si", 0.9976, 0.0019, 0.0909], ["Si", 0.25, 0.2474, 0.0916], ["Si", 0.0021, 0.4968, 0.0893], ["Si", 0.2516, 0.7477, 0.0902], ["Si", 0.5004, 0.997, 0.0899], ["Si", 0.7508, 0.2474, 0.0898], ["Si", 0.4988, 0.4976, 0.0925], ["Si", 0.7532, 0.7459, 0.0907], ["Si", 0.1246, 0.3652, 0.0436], ["Si", 0.3672, 0.1177, 0.0451], ["Si", 0.1243, 0.8755, 0.0466], ["Si", 0.3717, 0.6129, 0.0449], ["Si", 0.617, 0.3688, 0.0467], ["Si", 0.8706, 0.1206, 0.0416], ["Si", 0.6222, 0.8646, 0.0446], ["Si", 0.8758, 0.6186, 0.0427], ["Si", 0.0183, 0.2234, 0.996], ["Si", 0.226, 0.0125, 0.997], ["Si", 0.9874, 0.7675, 0.0004], ["Si", 0.2688, 0.4672, 0.9972], ["Si", 0.475, 0.258, 0.0009], ["Si", 0.7647, 0.9677, 0.9981], ["Si", 0.5172, 0.7139, 0.0003], ["Si", 0.724, 0.5078, 0.0013], ["O", 0.1244, 0.1198, 0.9813], ["O", 0.1441, 0.7657, 0.6188], ["Ti", 0.1992, 0.3265, 0.7652], ["O", 0.4039, 0.0586, 0.592], ["Ti", 0.7017, 0.1406, 0.8268], ["N", 0.1441, 0.1996, 0.8071], ["O", 0.1328, 0.1687, 0.6204], ["La", 0.5047, 0.3005, 0.8867], ["O", 0.3596, 0.6339, 0.7551], ["O", 0.0579, 0.2948, 0.5455], ["O", 0.2414, 0.5445, 0.5846], ["O", 0.1826, 0.9727, 0.5679], ["O", 0.2877, 0.6858, 0.8395], ["Ti", 0.9861, 0.1098, 0.8127], ["O", 0.1526, 0.571, 0.6845], ["La", 0.5073, 0.9724, 0.9215], ["O", 0.9296, 0.5537, 0.7089], ["O", 0.7595, 0.2375, 0.8832], ["O", 0.6696, 0.6576, 0.7419], ["La", 0.5025, 0.2785, 0.7362], ["O", 0.0289, 0.0272, 0.506], ["La", 0.249, 0.7289, 0.9225], ["O", 0.317, 0.1684, 0.8752], ["O", 0.6593, 0.9908, 0.6235], ["O", 0.5257, 0.1945, 0.9555], ["O", 0.271, 0.9322, 0.798], ["O", 0.9351, 0.2886, 0.696], ["Ti", 0.7515, 0.2623, 0.5627], ["O", 0.8803, 0.8734, 0.4729], ["O", 0.9025, 0.2507, 0.6043], ["O", 0.0675, 0.4193, 0.6288], ["O", 0.8267, 0.7364, 0.8716], ["O", 0.6664, 0.2483, 0.6809], ["O", 0.5657, 0.5272, 0.5008], ["Ti", 0.8174, 0.9147, 0.638], ["O", 0.5242, 0.8408, 0.8668], ["O", 0.7242, 0.523, 0.6581], ["O", 0.4428, 0.2628, 0.648], ["O", 0.7789, 0.9945, 0.8375], ["O", 0.9756, 0.4411, 0.8802], ["Ti", 0.9691, 0.956, 0.7198], ["O", 0.3347, 0.4474, 0.8649], ["La", 0.1523, 0.3252, 0.8921], ["Ti", 0.8427, 0.3579, 0.9087], ["O", 0.2564, 0.8559, 0.4987], ["O", 0.3768, 0.129, 0.7736], ["O", 0.3741, 0.3627, 0.9818], ["La", 0.0427, 0.8146, 0.5457], ["N", 0.1112, 0.66, 0.4863], ["Ti", 0.5768, 0.3907, 0.6431], ["N", 0.2807, 0.1673, 0.5133], ["Ti", 0.3752, 0.5426, 0.8163], ["O", 0.9301, 0.5035, 0.5117], ["Ti", 0.277, 0.0969, 0.8215], ["Ti", 0.7896, 0.6336, 0.6132], ["O", 0.6106, 0.2307, 0.5924], ["La", 0.9163, 0.9167, 0.9002], ["Ti", 0.9843, 0.1554, 0.6536], ["Ti", 0.6847, 0.4667, 0.811], ["O", 0.4842, 0.4762, 0.6004], ["O", 0.8821, 0.8732, 0.9876], ["La", 0.2694, 0.3027, 0.5872], ["O", 0.4515, 0.7635, 0.9556], ["La", 0.2368, 0.9678, 0.641], ["O", 0.124, 0.854, 0.8688], ["Ti", 0.734, 0.5119, 0.5209], ["O", 0.3796, 0.3767, 0.48], ["Ti", 0.2554, 0.6852, 0.7155], ["Ti", 0.313, 0.0085, 0.5304], ["Ti", 0.0528, 0.4157, 0.6953], ["Ti", 0.5247, 0.1125, 0.6304], ["Ti", 0.3938, 0.9681, 0.743], ["N", 0.8394, 0.5668, 0.7943], ["O", 0.0479, 0.7443, 0.9516], ["O", 0.561, 0.1081, 0.8575], ["O", 0.9503, 0.0208, 0.6111], ["O", 0.864, 0.204, 0.7895], ["O", 0.0425, 0.6511, 0.8283], ["O", 0.744, 0.6956, 0.4982], ["O", 0.748, 0.4781, 0.869], ["O", 0.6077, 0.3191, 0.8185], ["O", 0.4438, 0.0409, 0.6874], ["La", 0.6574, 0.8019, 0.8179], ["O", 0.9648, 0.6036, 0.5953], ["O", 0.72, 0.9901, 0.9471], ["O", 0.7171, 0.7627, 0.6494], ["N", 0.7874, 0.4378, 0.5784], ["O", 0.995, 0.9589, 0.7827], ["O", 0.0003, 0.1012, 0.8721], ["O", 0.9775, 0.2829, 0.9477], ["O", 0.5226, 0.4582, 0.6921], ["O", 0.6591, 0.1351, 0.7626], ["O", 0.925, 0.8366, 0.6815], ["O", 0.1194, 0.7312, 0.7539], ["Ti", 0.1699, 0.7902, 0.817], ["O", 0.8369, 0.1269, 0.5385], ["Ti", 0.8928, 0.5908, 0.8532], ["O", 0.6255, 0.6149, 0.9865], ["Ti", 0.9603, 0.4183, 0.5757], ["N", 0.8508, 0.0619, 0.6936], ["O", 0.5426, 0.5629, 0.8199], ["O", 0.0918, 0.0441, 0.6939], ["O", 0.3635, 0.6522, 0.6598], ["O", 0.4532, 0.7617, 0.5838], ["Ti", 0.7813, 0.2017, 0.7243], ["La", 0.5428, 0.7415, 0.6914], ["La", 0.6286, 0.8397, 0.5523], ["O", 0.3475, 0.3988, 0.7794], ["O", 0.7172, 0.394, 0.7495], ["O", 0.8412, 0.8198, 0.5851], ["O", 0.214, 0.5156, 0.95], ["O", 0.1881, 0.3096, 0.7048], ["N", 0.0843, 0.4476, 0.7641], ["N", 0.7325, 0.3379, 0.5041], ["Ti", 0.3927, 0.6164, 0.6012], ["O", 0.6745, 0.6334, 0.5724], ["O", 0.7685, 0.4307, 0.9577], ["Ti", 0.9932, 0.1343, 0.5577], ["O", 0.6249, 0.13, 0.4721], ["Ti", 0.1215, 0.6035, 0.624], ["Ti", 0.7616, 0.5341, 0.72], ["Ti", 0.0042, 0.5949, 0.7679], ["O", 0.283, 0.9462, 0.9535], ["O", 0.3062, 0.85, 0.7084], ["O", 0.4803, 0.9659, 0.506], ["O", 0.5234, 0.8809, 0.7562]]}, "structure_after_r2scan": {"lattice_angstrom": [[10.88, 0.0, 0.0], [0.0, 10.88, 0.0], [0.0, 0.0, 29.756]], "sites_fractional": [["Si", 0.976, 0.9908, 0.4524], ["Si", 0.2925, 0.2616, 0.4634], ["Si", 0.0225, 0.5409, 0.4658], ["Si", 0.2213, 0.7525, 0.4597], ["Si", 0.5287, 0.021, 0.456], ["Si", 0.7148, 0.2452, 0.4565], ["Si", 0.4852, 0.4799, 0.4587], ["Si", 0.7893, 0.765, 0.4503], ["Si", 0.1306, 0.3776, 0.4234], ["Si", 0.3817, 0.1254, 0.411], ["Si", 0.1212, 0.8815, 0.4082], ["Si", 0.3721, 0.6327, 0.4185], ["Si", 0.6146, 0.3778, 0.4076], ["Si", 0.8678, 0.1398, 0.4132], ["Si", 0.6328, 0.8745, 0.4118], ["Si", 0.8897, 0.6193, 0.4082], ["Si", 0.0058, 0.2579, 0.3696], ["Si", 0.2522, 0.0034, 0.3653], ["Si", 0.0033, 0.7519, 0.3629], ["Si", 0.2501, 0.501, 0.3704], ["Si", 0.4987, 0.2483, 0.3629], ["Si", 0.7528, 0.0048, 0.3658], ["Si", 0.4992, 0.7492, 0.3682], ["Si", 0.7507, 0.5004, 0.3654], ["Si", 0.125, 0.125, 0.3199], ["Si", 0.375, 0.375, 0.3199], ["Si", 0.125, 0.625, 0.3199], ["Si", 0.375, 0.875, 0.3199], ["Si", 0.625, 0.125, 0.3199], ["Si", 0.875, 0.375, 0.3199], ["Si", 0.625, 0.625, 0.3199], ["Si", 0.875, 0.875, 0.3199], ["Si", 0.0, 0.0, 0.2742], ["Si", 0.25, 0.25, 0.2742], ["Si", 0.0, 0.5, 0.2742], ["Si", 0.25, 0.75, 0.2742], ["Si", 0.5, 0.0, 0.2742], ["Si", 0.75, 0.25, 0.2742], ["Si", 0.5, 0.5, 0.2742], ["Si", 0.75, 0.75, 0.2742], ["Si", 0.125, 0.375, 0.2285], ["Si", 0.375, 0.125, 0.2285], ["Si", 0.125, 0.875, 0.2285], ["Si", 0.375, 0.625, 0.2285], ["Si", 0.625, 0.375, 0.2285], ["Si", 0.875, 0.125, 0.2285], ["Si", 0.625, 0.875, 0.2285], ["Si", 0.875, 0.625, 0.2285], ["Si", 0.0, 0.25, 0.1828], ["Si", 0.25, 0.0, 0.1828], ["Si", 0.0, 0.75, 0.1828], ["Si", 0.25, 0.5, 0.1828], ["Si", 0.5, 0.25, 0.1828], ["Si", 0.75, 0.0, 0.1828], ["Si", 0.5, 0.75, 0.1828], ["Si", 0.75, 0.5, 0.1828], ["Si", 0.125, 0.125, 0.1371], ["Si", 0.375, 0.375, 0.1371], ["Si", 0.125, 0.625, 0.1371], ["Si", 0.375, 0.875, 0.1371], ["Si", 0.625, 0.125, 0.1371], ["Si", 0.875, 0.375, 0.1371], ["Si", 0.625, 0.625, 0.1371], ["Si", 0.875, 0.875, 0.1371], ["Si", 0.998, 0.0024, 0.0909], ["Si", 0.2497, 0.248, 0.0921], ["Si", 0.0015, 0.4979, 0.0895], ["Si", 0.2515, 0.7485, 0.0903], ["Si", 0.5002, 0.9973, 0.0901], ["Si", 0.7503, 0.249, 0.0902], ["Si", 0.4982, 0.4984, 0.0925], ["Si", 0.7527, 0.747, 0.0906], ["Si", 0.1264, 0.3677, 0.0441], ["Si", 0.367, 0.1185, 0.0457], ["Si", 0.1258, 0.8768, 0.0463], ["Si", 0.3727, 0.6162, 0.0445], ["Si", 0.6169, 0.3699, 0.0468], ["Si", 0.8716, 0.1243, 0.0419], ["Si", 0.6222, 0.8671, 0.0441], ["Si", 0.8758, 0.6205, 0.0426], ["Si", 0.0219, 0.2261, 0.997], ["Si", 0.2274, 0.0153, 0.9969], ["Si", 0.9866, 0.7705, 0.001], ["Si", 0.2709, 0.4683, 0.9977], ["Si", 0.4741, 0.2591, 0.002], ["Si", 0.7667, 0.9723, 0.9991], ["Si", 0.5188, 0.7165, 0.9995], ["Si", 0.7223, 0.5113, 0.0024], ["O", 0.1244, 0.1211, 0.9801], ["O", 0.1573, 0.7696, 0.611], ["Ti", 0.1969, 0.3379, 0.7648], ["O", 0.4033, 0.0389, 0.5875], ["Ti", 0.7122, 0.158, 0.8303], ["N", 0.1427, 0.2042, 0.8024], ["O", 0.1464, 0.1806, 0.6196], ["La", 0.5092, 0.3102, 0.8911], ["O", 0.3429, 0.639, 0.7635], ["O", 0.0736, 0.2989, 0.5444], ["O", 0.2518, 0.5437, 0.5901], ["O", 0.1674, 0.9941, 0.5642], ["O", 0.293, 0.6914, 0.8464], ["Ti", 0.9822, 0.115, 0.813], ["O", 0.1507, 0.588, 0.6833], ["La", 0.5159, 0.9735, 0.9221], ["O", 0.9233, 0.5657, 0.7093], ["O", 0.7789, 0.2515, 0.8823], ["O", 0.671, 0.7013, 0.7337], ["La", 0.5157, 0.2883, 0.7499], ["O", 0.0401, 0.0322, 0.4996], ["La", 0.2484, 0.7322, 0.9261], ["O", 0.321, 0.1815, 0.8716], ["O", 0.6579, 0.9626, 0.6293], ["O", 0.5257, 0.1936, 0.9566], ["O", 0.2718, 0.9359, 0.7979], ["O", 0.9333, 0.2963, 0.6947], ["Ti", 0.7664, 0.2497, 0.5612], ["O", 0.8849, 0.8745, 0.4698], ["O", 0.9194, 0.2528, 0.6023], ["O", 0.061, 0.4314, 0.6298], ["O", 0.8391, 0.756, 0.8714], ["O", 0.664, 0.2559, 0.6866], ["O", 0.5744, 0.5246, 0.4993], ["Ti", 0.8331, 0.9115, 0.6333], ["O", 0.5467, 0.8556, 0.8636], ["O", 0.7055, 0.5115, 0.6612], ["O", 0.445, 0.2449, 0.6384], ["O", 0.8054, 0.0183, 0.838], ["O", 0.985, 0.4541, 0.8819], ["Ti", 0.9794, 0.967, 0.7178], ["O", 0.3482, 0.4552, 0.8697], ["La", 0.159, 0.3317, 0.895], ["Ti", 0.8541, 0.3724, 0.9108], ["O", 0.2561, 0.853, 0.5002], ["O", 0.3723, 0.1313, 0.7701], ["O", 0.375, 0.3633, 0.9805], ["La", 0.0414, 0.8168, 0.5403], ["N", 0.1116, 0.66, 0.484], ["Ti", 0.5711, 0.3788, 0.6505], ["N", 0.2889, 0.1703, 0.5112], ["Ti", 0.379, 0.5528, 0.8206], ["O", 0.9342, 0.5003, 0.5099], ["Ti", 0.2723, 0.1046, 0.8199], ["Ti", 0.7898, 0.6003, 0.6148], ["O", 0.632, 0.191, 0.5903], ["La", 0.9264, 0.9336, 0.9032], ["Ti", 0.9968, 0.167, 0.6517], ["Ti", 0.6885, 0.4878, 0.8143], ["O", 0.4868, 0.4687, 0.6033], ["O", 0.8839, 0.8782, 0.9879], ["La", 0.2913, 0.309, 0.5841], ["O", 0.4553, 0.767, 0.954], ["La", 0.2272, 0.9696, 0.6385], ["O", 0.1249, 0.8578, 0.8684], ["Ti", 0.7416, 0.5059, 0.52], ["O", 0.3838, 0.3786, 0.4791], ["Ti", 0.2612, 0.6891, 0.7171], ["Ti", 0.3137, 0.0112, 0.5285], ["Ti", 0.0479, 0.4265, 0.6957], ["Ti", 0.5225, 0.0964, 0.6264], ["Ti", 0.3842, 0.9694, 0.743], ["N", 0.8325, 0.5972, 0.7955], ["O", 0.0449, 0.7482, 0.9514], ["O", 0.5735, 0.1204, 0.8602], ["O", 0.9669, 0.0295, 0.6134], ["O", 0.8735, 0.221, 0.7868], ["O", 0.0495, 0.6526, 0.8284], ["O", 0.7508, 0.6939, 0.4962], ["O", 0.7593, 0.4957, 0.8713], ["O", 0.6171, 0.3332, 0.8226], ["O", 0.4441, 0.018, 0.6807], ["La", 0.6728, 0.8211, 0.8129], ["O", 0.9635, 0.6113, 0.5934], ["O", 0.7254, 0.9975, 0.9474], ["O", 0.7561, 0.7462, 0.6463], ["N", 0.7978, 0.4294, 0.5781], ["O", 0.9965, 0.97, 0.7805], ["O", 0.0223, 0.1104, 0.8719], ["O", 0.9827, 0.2903, 0.9487], ["O", 0.4888, 0.4327, 0.694], ["O", 0.6696, 0.1407, 0.7667], ["O", 0.9538, 0.8491, 0.6762], ["O", 0.1161, 0.7389, 0.755], ["Ti", 0.1763, 0.7894, 0.8186], ["O", 0.8614, 0.1249, 0.5382], ["Ti", 0.8978, 0.6085, 0.8549], ["O", 0.6243, 0.6155, 0.9846], ["Ti", 0.9713, 0.4171, 0.5737], ["N", 0.8539, 0.0659, 0.694], ["O", 0.5472, 0.5806, 0.8204], ["O", 0.1, 0.0623, 0.694], ["O", 0.3849, 0.6564, 0.668], ["O", 0.482, 0.7527, 0.595], ["Ti", 0.7919, 0.201, 0.7249], ["La", 0.5578, 0.8049, 0.6776], ["La", 0.6366, 0.8305, 0.5486], ["O", 0.3434, 0.4048, 0.7847], ["O", 0.6972, 0.4339, 0.7521], ["O", 0.8419, 0.8579, 0.5758], ["O", 0.2139, 0.5168, 0.9505], ["O", 0.1832, 0.324, 0.7042], ["N", 0.0786, 0.4585, 0.7633], ["N", 0.7386, 0.3308, 0.5039], ["Ti", 0.4035, 0.6112, 0.6096], ["O", 0.6879, 0.6266, 0.5705], ["O", 0.7666, 0.4334, 0.9585], ["Ti", 0.0235, 0.1312, 0.5559], ["O", 0.6266, 0.1278, 0.4713], ["Ti", 0.1208, 0.6122, 0.6228], ["Ti", 0.7534, 0.5654, 0.7205], ["Ti", 0.0022, 0.6089, 0.7674], ["O", 0.2858, 0.9511, 0.9528], ["O", 0.2908, 0.8556, 0.7087], ["O", 0.4807, 0.9609, 0.5037], ["O", 0.5179, 0.8932, 0.7558]]}, "definitions": "The barrier for holes is the channel's valence edge less the insulator's, and that for electrons is the insulator's conduction edge less the channel's. By our own rule, the glass's valence edge passes over one filled level for every 20 anions, which in oxides usually puts it 0.2 to 0.7 eV under the highest, and with nitrogen can put it further. Its conduction edge passes over up to as many empty levels that are spread over fewer than ten atoms.", "run_times": ["r²SCAN and HSE06 on the channel's crystal in our DFT code (8 atoms): 26 s on 16 vCPUs (Intel Xeon).", "melt, quench and vibrations of the glass with PET-MAD, 6 runs (102 atoms): 1,131 to 2,560 s each on 4 vCPUs (AMD EPYC, Intel Xeon).", "r²SCAN relaxation of the glass in our DFT code, 6 runs (102 atoms): 212 to 563 s each on 16 vCPUs (AMD EPYC, Intel Xeon).", "levels of the glass in our DFT code, once with HSE06 and twice with dielectric-dependent PBE0, 6 runs (102 atoms): 344 to 578 s each on 16 vCPUs (AMD EPYC, Intel Xeon).", "melt and quench of the insulator on the channel with PET-MAD, 10 runs (214 atoms): 973 to 1,450 s each on 16 vCPUs (AMD EPYC, Intel Xeon).", "r²SCAN relaxation of the stack in our DFT code, 10 runs (214 atoms): 121 to 235 s each on 16 vCPUs (AMD EPYC, Intel Xeon)."]}